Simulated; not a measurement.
{"formula": "V4Ge2CN", "space_group": "P-3m1", "property": "altermagnetism and spin splitting", "method": {"name": "r²SCAN", "program": "dft", "known_error": "Its classing of a given order agreed with a second analysis for all 137 antiferromagnets in our tests, so it is as sure as the calculated order and structure."}, "caution": "The crystal's structure or ground state is in some doubt; see the notes after the results.", "values": {"is_altermagnet": false, "largest_spin_moment_within_a_sphere_μB": 0.86}, "structure": {"cell": {"a": 2.999, "c": 12.129}, "sites": [["V", "2d", "1/3", "2/3", 0.0875], ["V", "2d", "1/3", "2/3", 0.4147], ["Ge", "2d", "1/3", "2/3", 0.7499], ["C", "1a", 0, 0, 0], ["N", "1b", 0, 0, 0.5]], "relaxed_in": "r²SCAN", "starting_structure": "a calculated one, made by putting other elements into a structure from the Materials Project or the Crystallography Open Database and relaxing it with the learned potential PET-OMat"}, "ground_state": {"method": "r²SCAN", "program": "dft", "energy_above_hull_meV_per_atom": 37, "magnetic_order": "antiferromagnetic"}, "notes_on_the_results": {"notes": ["In the calculated order, spins are opposed in all of the V2–V2 pairs at 2.70 Å and in none at 3.00 Å. An element's sites are numbered as they come in the structure. The real crystal's pattern can be another.", "It isn't an altermagnet, since an inversion takes one spin's atoms to the other's, which makes the two spins' bands the same at every k-point. None of the orders that were searched is one.", "The remaining notes are on the crystal's structure and ground state.", "DFT often gives a metal weak moments that the real one lacks, so this one's may not be real."]}}